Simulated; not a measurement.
{"formula": "Cs3KCr2Br9", "space_group": "P-3m1", "property": "effective masses", "method": {"name": "r²SCAN+U+rVV10 without spin–orbit coupling or phonons, as the bare bands' conductivity masses, averaged over each edge's carriers at 300 K", "program": "The DFT code and BoltzTraP2 26.3.1", "known_error": "We have no test on magnets, whose masses depend strongly on the functional and the U."}, "notes": ["A carrier's mass is the harmonic mean over directions.", "The distance to the next band is the least at one k-point, among the states within 0.1 eV of the edge.", "The masses are averaged over magnetic domains.", "A density-of-states mass is that of one band with both spins which would hold as many carriers.", "The moments are held in their order, which a real crystal may have lost at 300 K. Another order, even of nearly the same energy, can halve or double a heavy mass.", "These masses can depend strongly on the U, and with the same U two codes differed by a quarter in one of our tests. Real carriers in such a crystal may hop as small polarons, which are left out.", "The remaining notes are on the crystal's structure and ground state.", "In our tests on five chlorides and bromides, the gap in r²SCAN with a U was up to 1.5 eV too narrow.", "r²SCAN+U+rVV10 can choose the wrong magnetic order, or give one to a crystal that really has none."], "caution": "Some of these results are doubtful; see the notes after them.", "structure": {"cell": {"a": 7.672, "c": 9.673}, "sites": [["Cs", "1a", 0, 0, 0], ["Cs", "2d", "1/3", "2/3", 0.3332], ["K", "1b", 0, 0, 0.5], ["Cr", "2d", "1/3", "2/3", 0.845], ["Br", "3e", 0.5, 0, 0], ["Br", "6i", 0.1779, 0.8221, 0.6961]], "relaxed_in": "r²SCAN+U+rVV10 (U = 1 eV on Cr)", "starting_structure": "a calculated one from the Alexandria database"}, "values": {"electron_mass_mₑ": 1.1, "electron_masses_by_direction_mₑ": {"in the ab plane": 0.94, "along c": 1.5}, "electron_density_of_states_mass_mₑ": 1.2, "effective_density_of_conduction_states_at_300_K_per_cm3": 3.2e+19, "conduction_bottom_at": "L", "distance_to_the_next_conduction_band_of_its_spin_eV": 0.07, "distance_to_the_conduction_bottom_of_the_other_spin_eV": 2.31, "hole_mass_mₑ": 1.3, "hole_masses_by_direction_mₑ": {"in the ab plane": 1.2, "along c": 1.6}, "hole_density_of_states_mass_mₑ": 1.5, "effective_density_of_valence_states_at_300_K_per_cm3": 4.6e+19, "valence_top_at": "L", "distance_to_the_next_valence_band_of_its_spin_eV": 1.25, "distance_to_the_valence_top_of_the_other_spin_eV": 1.33}, "ground_state": {"method": "r²SCAN+U+rVV10", "program": "dft", "energy_above_hull_meV_per_atom": 45, "magnetic_order": "ferromagnetic", "kind_of_order_is_decided_in_this_method": false}, "notes_on_the_results": {"notes": ["The gap of these bands, 0.24 eV, is well under HSE06's, 0.45, but HSE06 can overstate the gaps of such compounds, so either may be the nearer.", "The real crystal may be a metal, without these band edges.", "The remaining notes are on the crystal's structure and ground state.", "The magnetic order is undecided, since an order that lay near or below parallel spins in rougher runs has no final run on this structure.", "A distortion to a lower symmetry strains the crystal by up to 1.1% and shifts atoms by up to 0.04 Å, which is averaged out in the structure that is given."]}, "run_times": {"this_property": ["r²SCAN+U+rVV10 single point with band energies, 6 runs (15 atoms, 90 k-points, spin-polarised): from 21 s (bands at 37 k-points) to 1.7 min (bands at 320 k-points) on 16 vCPUs (Intel Xeon), summing to 6.9 min.", "BoltzTraP2, band interpolation and Boltzmann transport (15 atoms, 3 bands, 725 irreducible k-points): 17 s on 4 vCPUs (AMD EPYC).", "Together these used 1.9 vCPU-hours."]}}